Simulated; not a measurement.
{"formula": "Pd12Au3Sn", "space_group": "P4/mmm", "property": "Mössbauer parameters", "of": {"nucleus": "119Sn"}, "method": {"name": "r²SCAN", "program": "dft", "known_error": "In our tests its isomer shifts missed 27 measured ones by 0.12 mm/s on average, and its splittings were typically a quarter off, and too large for tin(II)."}, "notes": ["The parameters are for atoms at rest. Velocities are for the γ ray of 23.87 keV. The splitting has the sign of eQVzz, for the excited level's tabulated quadrupole moment Q of −132 mb (Stone, IAEA, INDC(NDS)-0833, 2021).", "The isomer shift is against CaSnO₃ or SnO₂, from the density at the nucleus by a straight line that is fitted to the measured shifts of 27 sites. How well it ranks similar crystals hasn't been tested.", "Spin–orbit coupling is left out, which can move the gradients at and beside Au and Sn. In our tests it moved some heavy elements' by next to nothing, and Bi's in Bi₂Se₃ by over half."], "values": {"sites": {"Sn": {"isomer_shift_mm_per_s": 1.47, "quadrupole_splitting_mm_per_s": 0.29, "Vzz_1e21_V_per_m2": -3.47, "asymmetry": 0, "Vzz_axis": "along c"}}}, "structure": {"cell": {"a": 3.999, "c": 15.654}, "sites": [["Pd", "1a", 0, 0, 0], ["Pd", "1b", 0, 0, 0.5], ["Pd", "2g", 0, 0, 0.2493], ["Pd", "4i", 0, 0.5, 0.1247], ["Pd", "4i", 0, 0.5, 0.376], ["Au", "1c", 0.5, 0.5, 0], ["Au", "2h", 0.5, 0.5, 0.2498], ["Sn", "1d", 0.5, 0.5, 0.5]], "relaxed_in": "r²SCAN", "starting_structure": "a calculated one from the Alexandria database"}, "ground_state": {"method": "r²SCAN", "program": "dft", "energy_above_hull_meV_per_atom": 12, "magnetic_order": "none"}, "notes_on_the_results": {"notes": ["By Löwdin's projections, Sn's valence shell holds 1.33 s and 2.54 p electrons, of which the p orbital along the axis of Vzz holds 0.88 electrons, and the two across it 0.83 each on average. These counts move charge from anions to cations, so they compare only between sites with like neighbours, and to about 0.03 electron. In our tests an imbalance of under 0.2 electron followed the gradient poorly. In a few test crystals an s electron was worth about +3.6 mm/s of shift, and a p electron −0.4."]}, "run_times": {"this_property": ["r²SCAN single point with electric field gradients (16 atoms, 726 k-points): 33 s on 16 vCPUs (Intel Xeon).", "r²SCAN single point with electric field gradients (16 atoms, 392 k-points): 73 s on 4 vCPUs (Intel Xeon).", "r²SCAN single point (16 atoms, 864 k-points): 49 s on 16 vCPUs (Intel Xeon).", "Together these used 27 vCPU-minutes."]}}